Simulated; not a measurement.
{"formula": "MgZn7Se8", "space_group": "F-43m", "property": "point defect", "of": {"defect": "Al on Zn's site", "site": ["Zn", "24g", 0, 0.25, 0.25]}, "method": {"name": "HSE06 supercell at one k-point, with the atoms relaxed from where r²SCAN left them after a search in PBEsol, and corrected for its size, with r²SCAN's changes of energy in a larger supercell of 128 atoms", "program": "VASP 6.6.1, with our DFT code for the band gap and the permittivities, and pydefect 0.10.1 for the correction", "known_error": "Twenty donors' levels were 0.13 eV from measured ones on average, but the eight deeper than 0.1 eV were 0.3 off and the worst 1.2; those tests had no larger supercell and no relaxation in the hybrid."}, "notes": ["Only the nearest neighbours are listed, so longer bonds may be left out. An element's sites are numbered in the order in which the structure lists them.", "The remaining notes are on the crystal's structure and ground state.", "The gap in r²SCAN is typically 20 to 30% too narrow, by our tests."], "caution": "Some of these results are doubtful; see the notes after them.", "structure": {"cell": {"a": 11.402}, "sites": [["Mg", "4a", 0, 0, 0], ["Zn", "4b", 0.5, 0.5, 0.5], ["Zn", "24g", 0, 0.25, 0.25], ["Se", "16e", 0.128, 0.128, 0.128], ["Se", "16e", 0.6251, 0.6251, 0.6251]], "relaxed_in": "r²SCAN", "starting_structure": "an ordered model of a disordered alloy, made by putting other elements into a structure from the Materials Project or the Crystallography Open Database and relaxing it with the learned potential PET-OMat"}, "values": {"host_band_gap_eV": 2.49, "stable_charges": [1, 0], "transition_levels": [{"charges": "+1/0", "above_valence_band_eV": 2.47, "below_conduction_band_eV": 0.02, "kind": "shallow donor"}]}, "ground_state": {"method": "r²SCAN", "program": "our DFT code", "energy_above_hull_meV_per_atom": 9, "magnetic_order": "none"}, "notes_on_the_results": {"notes": ["Charges from +1 to −1 were calculated, in a supercell of 64 atoms whose images lie 11.4 Å apart. There, at one mean-value k-point, away from Γ, VASP relaxed 18 defect structures with PBEsol, and then, with r²SCAN, the best at each charge that the defect held. A relaxation stops, often at its first step in the second functional, once it is predicted to gain under 4 meV more in the first or 8 meV in the second, and that gain is counted. One that runs out of steps may have up to 50 meV left. The size correction (after Kumagai and Oba) uses a static permittivity of 9.1. Each of two sites of Zn had its own search through the charges. The numbers here are for the site Zn2, on which the defect costs least in r²SCAN, to within 0.05 eV, at a charge of +1.", "VASP then relaxed the perfect cell and three of the defect's structures in HSE06, on the same lattice. The perfect cell's atoms hardly moved. The valence-band top is the perfect cell's highest level, moved by r²SCAN's step from its k-point to the true top, and the gap of 2.5 eV is HSE06's by our DFT code.", "With r²SCAN, VASP also relaxed the states that are stable or nearly so in a larger supercell, of 128 atoms whose images lie 16.1 Å apart, and corrected them likewise. That changed their energies by +0.04 eV at +1. HSE06 wasn't run in that cell, and its energies at those charges are given the same changes.", "As the Fermi level rises through the gap, the defect's charge goes from +1 to 0. (+1/0) is shallow: no deeper state of its electron was found, and a hydrogen-like model with a calculated band mass of 0.14 free-electron masses binds it by roughly 0.024 eV. No negative state was found to be stable in the gap.", "Counting from the valence-band top, the study from r²SCAN's energies, in the same gap, has (+1/0) shallow, about 0.024 eV from the conduction-band bottom by a hydrogen-like model.", "At a charge of +1, it has 4 Se at 2.41 Å, where Zn had 4 Se at 2.46 Å.", "In HSE06 some of the charge is in a band at a charge of 0, so that state is left out.", "The defect's own relaxation in HSE06 gained 0.02 eV at +1 and 0.04 eV at −1.", "The levels on the other site are only for information, and are from r²SCAN's energies in the first supercell, counted from HSE06's valence-band top. On Zn1 it costs 0.03 eV more in mid-gap, and has (+1/0) shallow, about 0.024 eV from the conduction-band bottom by a hydrogen-like model.", "These further numbers aren't settled. A state at a charge of 0 isn't counted, since some of the charge is in a band. If it is counted, then by HSE06's own states, at +1, 0 and −1, (+1/0) lies 0.53 eV inside the conduction band. The energy of so spread an electron depends on the cell. At its one k-point, the perfect crystal's lowest empty level lies 0.87 eV above the conduction-band bottom, and the electron gains up to 0.09 eV by exchange with itself.", "A shallow level's depth isn't the hybrid's own, since the model takes its mass and permittivity from the study in r²SCAN. HSE06 often makes so wide a gap too narrow, by a few tenths of an eV or, in the widest, by over 2 eV, so levels may lie further from one edge or both than is given, and one just inside the true gap may be missed."]}, "run_times": {"this_property": ["Our DFT code, r²SCAN single point (16 atoms, 3×3×3 k-mesh): 11 s on 4 vCPUs (AMD EPYC).", "Our DFT code, HSE06 single point with band energies (16 atoms, 3×3×3 k-mesh, bands at 1 k-point): 47 s on 16 vCPUs (AMD EPYC).", "Our DFT code, r²SCAN single point with band energies (16 atoms, 4×4×4 k-mesh, bands at 4 k-points): 15 s on 4 vCPUs (AMD EPYC).", "Our DFT code, r²SCAN DFPT Γ-point phonons, permittivity and Born charges with their ground state (16 atoms, 4×4×4 k-mesh, further k-points of its own for the field's response): 81 s on 16 vCPUs (AMD EPYC).", "pydefect, finite-size charge corrections, 20 runs: 2 to 3 s each on 4 vCPUs (AMD EPYC), summing to 42 s.", "Its runs, timed or not, include those on the perfect crystal, and the semilocal search for the defect's structures."]}}